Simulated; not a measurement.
{"series": "adsorption of a growth species, as the crystal changes (reaction: As₄(g) → As₄*; face: (110); cover: none)", "what_changes": "the crystal", "about": "These values are gathered from the members' own records, and the series may have further members that aren't given here. A pair of members is compared in the methods that have both. The methods disagree on it if two put it in opposite orders, each by more than any stated margin, and it's otherwise too close to tell if one is within that margin. Signs are counted likewise. A percentage is null where the mean size is within the margin. Agreement between methods doesn't show that they're right.", "quantities": [{"quantity": "the adsorption energy, in eV", "methods_and_checks": ["Plane-wave PAW DFT on slabs in the DFT code, with no zero-point terms. A learned potential proposed the structures, r²SCAN+rVV10 converged them, and any other method is a single point on those. This sort of step hasn't been checked against measurements. Where 17 of our saddles' energies from the gas were set against experiments, mostly for small molecules on silicon and metals, r²SCAN+rVV10 was off by 0.38 eV on average (70% of their mean size), and too low in 16. On the same structures the error was 0.30 eV (55%) in rev-vdW-DF2, 0.28 eV (51%) in RPBE. RPBE has no dispersion term, so can put a state that dispersion binds, as it does a large adsorbed molecule, far too high. The methods' agreement is therefore also counted without it."], "members": [{"member": "AlSb", "r²SCAN+rVV10": -0.93, "HSE06-D3(BJ)": -1.42, "rev-vdW-DF2": -0.89, "RPBE": -0.02, "ωB97M-V": -0.79}, {"member": "GaAs", "r²SCAN+rVV10": -0.72, "HSE06-D3(BJ)": -1.15, "rev-vdW-DF2": -0.68, "RPBE": 0.17, "ωB97M-V": -0.75}, {"member": "GaSb", "r²SCAN+rVV10": -0.76, "HSE06-D3(BJ)": -1.24, "rev-vdW-DF2": -0.71, "RPBE": 0.18, "ωB97M-V": -0.68}, {"member": "InAs", "r²SCAN+rVV10": -0.8, "HSE06-D3(BJ)": -1.22, "rev-vdW-DF2": -0.73, "RPBE": 0.13, "ωB97M-V": -0.73}, {"member": "InSb", "r²SCAN+rVV10": -0.8, "HSE06-D3(BJ)": -1.26, "rev-vdW-DF2": -0.74, "RPBE": 0.11, "ωB97M-V": -0.77}], "agreement": {"margin": 0.03, "all methods but RPBE": {"on_each_member's_sign": {"agree": 5, "disagree": 0}, "on_each_pair's_order": {"agree": 3, "disagree": 1, "too_close_to_tell": 6}}, "all methods": {"on_each_member's_sign": {"agree": 0, "disagree": 4, "too_close_to_tell": 1}, "on_each_pair's_order": {"agree": 3, "disagree": 1, "too_close_to_tell": 6}}, "HSE06-D3(BJ) against r²SCAN+rVV10": {"on_each_member's_sign": {"agree": 5, "disagree": 0}, "on_each_pair's_order": {"agree": 7, "disagree": 0, "too_close_to_tell": 3}, "mean_difference": -0.456, "mean_absolute_difference_as_percent_of_the_mean_size": 56.9, "mean_absolute_difference_in_changes_between_members_as_percent_of_their_mean_size": 41.3}, "rev-vdW-DF2 against r²SCAN+rVV10": {"on_each_member's_sign": {"agree": 5, "disagree": 0}, "on_each_pair's_order": {"agree": 6, "disagree": 0, "too_close_to_tell": 4}, "mean_difference": 0.052, "mean_absolute_difference_as_percent_of_the_mean_size": 6.5, "mean_absolute_difference_in_changes_between_members_as_percent_of_their_mean_size": 17.4}, "ωB97M-V against r²SCAN+rVV10": {"on_each_member's_sign": {"agree": 5, "disagree": 0}, "on_each_pair's_order": {"agree": 5, "disagree": 1, "too_close_to_tell": 4}, "mean_difference": 0.058, "mean_absolute_difference_as_percent_of_the_mean_size": 8.7, "mean_absolute_difference_in_changes_between_members_as_percent_of_their_mean_size": 84.8}, "RPBE against r²SCAN+rVV10": {"on_each_member's_sign": {"agree": 0, "disagree": 4, "too_close_to_tell": 1}, "on_each_pair's_order": {"agree": 8, "disagree": 0, "too_close_to_tell": 2}, "mean_difference": 0.916, "mean_absolute_difference_as_percent_of_the_mean_size": 114.2, "mean_absolute_difference_in_changes_between_members_as_percent_of_their_mean_size": 26.1}}}]}